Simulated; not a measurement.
{"formula": "Ni2PtAu", "space_group": "P4/mmm", "property": "magnetic ground state among collinear orders", "method": {"name": "r²SCAN", "program": "dft", "known_error": "On metals of V to Ni other than oxides and halides in our tests, it told rightly whether a magnet has a net moment or is an antiferromagnet in 82 of 96, made strong magnets' net moments 14% too large on average, and gave moments to 13 of 22 that have no magnetic order. Its competing phases and elements may have used any of our builds. Put on one zero, their energies agreed within 0.13 meV per atom in nine of ten, but about one magnetic run in fifty ended in another state."}, "notes": ["The moments are spins alone, and a site's is that within a sphere whose radius is about 0.4 of its atom's shortest bond.", "The values with spin–orbit coupling rest on a further run, with no atom moved and the spins started along c. All the others leave it out.", "Moments that are too large can reverse the polarisation's sign, as they do in iron.", "In our tests r²SCAN made most magnetic metals' net moments too large, a few by over half. A weak moment can be several times too large, and even a large one may not be real."], "caution": "Some of these results are doubtful; see the notes after them.", "values": {"magnetic_order": "ferromagnetic", "kind_of_order_is_decided_in_this_method": false, "net_moment_μB_per_formula_unit": 1.96, "magnetisation_T": 0.42, "site_moments_μB": {"Ni": 0.85, "Pt": 0.4}, "spin_polarisation_at_fermi_level_percent": -65, "with_spin_orbit": {"sizes_of_spin_moments_μB": {"Ni": 0.82, "Pt": 0.38}, "net_spin_moment_μB_per_formula_unit": 1.89}, "without_it_on_the_same_k_points": {"sizes_of_spin_moments_μB": {"Ni": 0.84, "Pt": 0.39}, "net_spin_moment_μB_per_formula_unit": 1.95}, "list_of_orders": [{"order": "parallel spins", "energy_meV_per_magnetic_atom": 0}, {"order": "spins opposed in none of the Ni–Ni pairs at 2.75 Å, none at 3.44 Å and all at 3.74 Å", "energy_meV_per_magnetic_atom": 10.1}, {"order": "spins opposed in half of the Ni–Ni pairs at 2.75 Å, all at 3.44 Å and none at 3.74 Å (no moment on Pt)", "energy_meV_per_magnetic_atom": 44}, {"order": "spins opposed in half of the Ni–Ni pairs at 2.75 Å, all at 3.44 Å and all at 3.74 Å (no moment on Pt)", "energy_meV_per_magnetic_atom": 51}]}, "structure": {"cell": {"a": 2.753, "c": 7.161}, "sites": [["Ni", "2g", 0, 0, 0.2396], ["Pt", "1c", 0.5, 0.5, 0], ["Au", "1d", 0.5, 0.5, 0.5]], "relaxed_in": "r²SCAN", "starting_structure": "a calculated one from the Alexandria database"}, "ground_state": {"method": "r²SCAN", "program": "dft", "energy_above_hull_meV_per_atom": 74}, "notes_on_the_results": {"notes": ["By their coarse meshes of k-points, the list's energies can be several meV off.", "The polarisation is averaged over about 0.1 eV, and is negative since it favours the minority spin.", "The magnetic order is undecided, since the lowest states are too close to rank with confidence. One of them has opposed spins and no net moment, and the values are for another.", "This is the lowest state found from 15 collinear starts. The list's distances and energies, per Ni, are from rougher runs with fewer k-points, on the structure relaxed from parallel spins. With the two compared states relaxed and with the full k-points, the best other state lies 3.6 meV per Ni higher. The list leaves out further states, from +57 up."]}}